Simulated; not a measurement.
{"title": "Li dissolved in OsAl", "series": ["Guests in OsAl, on the Al site", "Guests in OsAl, on the Os site", "Li in intermetallic compounds, on a host atom's site"], "method": "Plane-wave PAW DFT in our DFT code, in a neutral periodic cell of the ideal crystal, of fixed size, at 0 K, with no zero-point energy or spin–orbit coupling. The learned potential PET-MAD-S 1.6 proposed starting structures, and gives none of the values. r²SCAN relaxed them with quicker settings: a 2×2×2 k-mesh, a smearing of 0.2 eV, coarser grids, larger cores for a host's late metals, and plane waves that fade out around 390 eV. r²SCAN's energies are single points at those structures, on a 5×5×5 mesh (interpolated from a coarser one) with that cutoff at 570 eV and a search for lower electronic and magnetic states, and are extrapolated from a smearing of 0.1 eV to none. PBEsol, RPBE and optB86b-vdW gave single points on the coarse mesh, with spin only where r²SCAN has moments and with those structures stretched to each one's own lattice, and take r²SCAN's correction for the mesh.", "definitions": "A solution energy is that of putting one guest atom in the crystal, and is positive where that costs energy. The guest comes from body-centred cubic Li. A removed host atom goes to a reservoir at either of two limits. Each is where the host meets that pure element (hexagonal close-packed Os; face-centred cubic Al) or, if that comes first, where the other element's vacancies cost nothing. Each method has its own limits, which are named as in r²SCAN. These are outer bounds, which ignore antisites, the host's other compounds and any that the guest would form. A relaxation volume is by how much the defect would swell a free crystal, from the cell's pressure. The strain energy is roughly what that swelling would take off the solution energy, and hasn't been taken off. A route's highest saddle includes the making of any vacancy, and so is its activation energy in equilibrium, along its easiest direction. Routes and sites that aren't listed aren't compared, and may be lower.", "known_errors": "These solution energies haven't been checked against measurements. In compounds, activation energies were on average 51% off the measured ones, and 9 of 10 were too high. That misses our mark for the values. In tests, a final mesh 1.6 times as dense moved 9 solution energies by 0.03 eV on average (0.9% of their size, and 0.06 eV at most). Cells of twice the size moved 15 solution energies by 0.05 eV on average (1.4% of their size, and 0.19 eV at most). VASP in our DFT code's place moved 9 solution energies by 0.01 eV on average (0.3% of their size, and 0.03 eV at most).", "doubts": ["Some of these results are doubtful; see the notes after them."], "host": {"name": "OsAl", "structure": "CsCl type", "space_group": "Pm-3m (221)", "r²SCAN lattice constants, Å": [2.998, 2.998, 2.998], "r²SCAN bulk modulus, GPa": 253, "supercell": "108 sites, at least 12.72 Å from their images", "formation energy, eV per atom": {"r²SCAN": -0.44, "PBEsol": -0.35, "RPBE": -0.36, "optB86b-vdW": -0.37}, "r²SCAN mean Bader charges, e": {"Os": -2.29, "Al": 2.29}, "r²SCAN chemical potentials, in eV from the pure elements'": {"Os-rich": {"Os": 0.0, "Al": -0.89}, "Al-rich": {"Os": -0.89, "Al": 0.0}}}, "sites": {"on the Os site": {"solution energy, eV": {"against pure Os": {"r²SCAN": 0.39, "PBEsol": 0.34, "RPBE": 0.32, "optB86b-vdW": 0.34}, "Os-rich": {"r²SCAN": 0.39, "PBEsol": 0.34, "RPBE": 0.32, "optB86b-vdW": 0.34}, "Al-rich": {"r²SCAN": -0.5, "PBEsol": -0.36, "RPBE": -0.41, "optB86b-vdW": -0.39}}, "agreement": "r²SCAN, PBEsol, RPBE and optB86b-vdW put its value against pure Os from 0.32 to 0.39 eV, a spread of 18% of r²SCAN's value.", "in r²SCAN": {"guest's nearest atoms' distances, Å": {"Al": [2.65, 2.65, 2.65, 2.65, 2.65, 2.65, 2.65, 2.65], "Os": [2.99, 2.99, 2.99, 2.99, 2.99, 3.0]}, "guest's Bader charge, e": 0.83, "guest's Bader volume, Å³": 3.0, "guest's moment, μB": 0.0, "relaxation volume, Å³": 1.3, "those distances in the perfect crystal, Å": {"Al": [2.6, 2.6, 2.6, 2.6, 2.6, 2.6, 2.6, 2.6], "Os": [3.0, 3.0, 3.0, 3.0, 3.0, 3.0]}, "guest's distance from the site, Å": 0.0, "largest move of a host atom, Å": 0.05, "strain energy of the fixed cell, eV": 0.0, "atoms around the guest (x y z from it, Å)": "Al 1.53 1.53 1.52; Al -1.53 1.53 -1.52; Al -1.53 -1.53 -1.52; Al 1.53 -1.53 -1.52; Al -1.53 -1.53 1.52; Al 1.53 1.53 -1.52; Al -1.53 1.53 1.52; Al 1.53 -1.53 1.52; Os 0.00 0.00 -2.99; Os 0.00 0.00 2.99; Os -2.99 0.00 0.00; Os 0.00 2.99 0.00; Os 0.00 -2.99 0.00; Os 3.00 0.00 0.00"}}, "on the Al site": {"solution energy, eV": {"against pure Al": {"r²SCAN": 2.45, "PBEsol": 2.27, "RPBE": 2.14, "optB86b-vdW": 2.15}, "Os-rich": {"r²SCAN": 1.56, "PBEsol": 1.56, "RPBE": 1.42, "optB86b-vdW": 1.42}, "Al-rich": {"r²SCAN": 2.45, "PBEsol": 2.27, "RPBE": 2.14, "optB86b-vdW": 2.15}}, "agreement": "r²SCAN, PBEsol, RPBE and optB86b-vdW put its value against pure Al from 2.14 to 2.45 eV, a spread of 13% of r²SCAN's value.", "in r²SCAN": {"guest's nearest atoms' distances, Å": {"Os": [2.58, 2.58, 2.59, 2.59, 2.59, 2.59, 2.59, 2.59], "Al": [2.98, 2.98, 2.98, 2.98, 2.98, 2.98]}, "guest's Bader charge, e": 0.83, "guest's Bader volume, Å³": 2.6, "guest's moment, μB": 0.0, "relaxation volume, Å³": -2.2, "those distances in the perfect crystal, Å": {"Os": [2.6, 2.6, 2.6, 2.6, 2.6, 2.6, 2.6, 2.6], "Al": [3.0, 3.0, 3.0, 3.0, 3.0, 3.0]}, "guest's distance from the site, Å": 0.0, "largest move of a host atom, Å": 0.02, "strain energy of the fixed cell, eV": 0.0, "atoms around the guest (x y z from it, Å)": "Os 1.49 1.49 -1.49; Os 1.49 1.49 1.49; Os 1.49 -1.49 -1.49; Os 1.49 -1.49 1.49; Os -1.49 1.49 1.49; Os -1.49 1.49 -1.49; Os -1.49 -1.49 1.49; Os -1.49 -1.49 -1.49; Al 0.00 0.00 2.98; Al 0.00 0.00 -2.98; Al 2.98 0.00 0.00; Al 0.00 2.98 0.00; Al 0.00 -2.98 0.00; Al -2.98 0.00 0.00"}}}, "compared": {"Os-rich": {"lowest of these sites": {"r²SCAN": "Os site", "PBEsol": "Os site", "RPBE": "Os site", "optB86b-vdW": "Os site"}, "each route's highest saddle over the guest on its lowest site, eV": {"by Os vacancies": {"r²SCAN": 4.11, "PBEsol": 4.14, "RPBE": 3.76, "optB86b-vdW": 3.94}, "by Al vacancies": {"r²SCAN": 6.48, "PBEsol": 6.52, "RPBE": 5.98, "optB86b-vdW": 6.22}}, "lowest of these routes": {"r²SCAN": "by Os vacancies", "PBEsol": "by Os vacancies", "RPBE": "by Os vacancies", "optB86b-vdW": "by Os vacancies"}}, "Al-rich": {"lowest of these sites": {"r²SCAN": "Os site", "PBEsol": "Os site", "RPBE": "Os site", "optB86b-vdW": "Os site"}, "each route's highest saddle over the guest on its lowest site, eV": {"by Os vacancies": {"r²SCAN": 3.22, "PBEsol": 3.43, "RPBE": 3.04, "optB86b-vdW": 3.2}, "by Al vacancies": {"r²SCAN": 9.14, "PBEsol": 8.64, "RPBE": 8.15, "optB86b-vdW": 8.43}}, "lowest of these routes": {"r²SCAN": "by Os vacancies", "PBEsol": "by Os vacancies", "RPBE": "by Os vacancies", "optB86b-vdW": "by Os vacancies"}}}, "notes_on_the_results": {"doubts": ["The route by Os vacancies has doubts, which its own record lists.", "The route by Al vacancies has doubts, which its own record lists."]}, "run_times": ["r²SCAN relaxation of the perfect supercell, in our DFT code (108 atoms): 31 s on 16 vCPUs (AMD EPYC).", "r²SCAN single points at the full cutoff, on the fine mesh with a search for lower electronic states, and on the coarse mesh, in our DFT code, 3 runs (108 atoms): 37 to 74 s each on one H100.", "single points in PBEsol, RPBE, optB86b-vdW, in our DFT code, 3 runs (108 atoms): 13 to 19 s each on one H100.", "relaxations of a reference crystal or molecule in each functional, in our DFT code, 8 runs (1 to 2 atoms): 6 to 21 s each on 8 vCPUs (AMD EPYC).", "a search for single sites' forms with the learned potential PET-MAD-S 1.6, which only proposes structures, 2 runs (108 atoms): 71 to 87 s each on 4 vCPUs (AMD EPYC).", "r²SCAN relaxations of one site, in our DFT code, 2 runs (108 atoms): 40 to 51 s each on 8 vCPUs (AMD EPYC 9755)."]}